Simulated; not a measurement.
{"property": "core-level binding energies and their shifts (XPS)", "surface": "bare W(110)", "species": "What this step leaves on the surface.", "step": "Dissociative adsorption, on bare W(110): N₂H₄ dissociates at its N–N bond", "equation": "N₂H₄ → NH₂* + NH₂*", "notation": "A star marks what is bound to the surface.", "molecules": ["N₂H₄, hydrazine"], "structure_from": "r²SCAN+rVV10 in our DFT code relaxed it, after a search with a learned potential. In that functional the step's energy is -4.93 eV, where a negative one is downhill. That doesn't show that the step occurs, and the product may have lower forms.", "series": ["Core levels after a step on several surfaces: N₂H₄ dissociates at its N–N bond, changing the surface"], "slab": "The slab was cut from the bulk crystal, with 4 atomic layers. The lowest 2 are held at the bulk's places. Here its cell has 64 W, 2 N and 4 H in all, on 1.13 nm², which makes 0.88 of the added species per nm².", "definition": "A binding energy is the energy that takes one electron out of that atom's core shell, with the other electrons relaxed and the nuclei held, as in the main line of an X-ray photoelectron spectrum (XPS). It counts from the Fermi level. For a shift from a gas, the clean face's work function is added. A shift is this line less the other, so that a positive one is a higher binding energy. Its initial-state part is the change in the depth of the shell's Kohn–Sham level without a hole, and its final-state part is the rest, which is negative where the hole is better screened. Satellites, multiplets and vibrations are left out.", "method": "Plane-wave PAW DFT in VASP 6.6.1, in r²SCAN, RPBE and PBEsol, all on that one structure, with a cutoff of 450 eV, real-space projectors, Gaussian smearing of 0.15 eV, a Γ-centred 3×3 mesh, and the Coulomb kernel cut off across the vacuum. The PAW files are W_sv_GW, N_GW and H. Each energy is the difference of two self-consistent total energies, with and without the hole (ΔSCF). The hole is spherical and has no spin, and the rest of the core is frozen. The runs have no spin. The electron goes to the Fermi level. Our own classical correction, for a charge and its mirror image with the calculated dipole, takes out the repulsion of the hole's periodic images. Charges are Bader's, from critic2, and count the hole's own. They're only a rough guide to a shift, since a hole makes its atom's basin swell, and the border between two atoms of one element moves easily. So a species' gain of Bader electrons overstates what the hole draws from the slab, most of all where its atom is bonded to the surface. A bond here is a distance within about 0.4 Å of the sum of two covalent radii.", "scale": "The calculation gives only differences, so each functional is made to match one measured line of each element, which no shift depends on: N 1s at 405.52 eV in NH3 gas (as given by Jana and Herbert, 2023); W 4f7/2 at 31.4 eV from the Fermi level in tungsten (as given by the X-Ray Data Booklet).", "known_errors": "Our lab check was on faces of metals, clean and with atoms or small molecules. r²SCAN missed 19 measured shifts of the substrate's own top atoms by 0.07 eV on average, or 20% of their mean size (RPBE by 0.06 eV and PBEsol by 0.06 eV), and by 0.1 at most, and had the right sign in 15 of the 15 of 0.2 eV or more. It missed 34 binding energies by 0.20 eV on average, or 0.05% (RPBE by 0.26 eV and PBEsol by 0.27 eV), and by 0.7 at most. In a change of those from one species or surface to another it missed by 0.29 eV, or 23% of the changes' mean size. That met our own marks. It had no case like this one, with such a species on this sort of substrate, so these values' errors may be larger. On the molecules by which we chose the PAW files, r²SCAN's shifts differed on average from those of all-electron PySCF, whose whole core relaxes, by 0.04 eV for N (1%; 8 molecules; 0.02 eV in the final-state part alone) and 0.07 eV for W (1%; 4 molecules; 0.03 eV in the final-state part alone). In tests on Al, Cu or Ru, a line moved by 0.02 eV on average and 0.07 at most with the holes twice as far apart, at the same coverage (6 holes, in PBEsol); by 0.01 eV on average and 0.02 at most with a finer k-mesh (6 holes, in PBEsol); by 0.04 eV on average and 0.14 at most with a cutoff of 600 eV and exact projectors (6 holes, in r²SCAN). At the top of a tall species the holes' distance moved one by 0.11 eV. No thicker slab of a metal was tested. No shift of a surface species from a free molecule was checked against measurements, and such a one also has the error of the face's vacuum level. The lines are for this coverage, and include the field of the species in the other cells. In three PBEsol tests outside metals, a quarter of the coverage moved a line by 0.14 to 0.37 eV, or 14 to 27% of the species' change to the vacuum level. A line also depends on its structure: bonds 0.02 Å shorter moved one molecule's Hf 4f by 0.22 eV.", "substrate": {"about": "Its own lines are of a hole in a supercell of 64 atoms of the bulk crystal, at the slab's calculated lattice. The scales' crystals have lattices of their own, so even a pure metal's line can differ a little from the one that sets its scale.", "binding_energy_eV": {"W 4f7/2": {"r²SCAN": 31.39, "RPBE": 31.39, "PBEsol": 31.39}}, "clean_face's_work_function_eV": {"r²SCAN": 4.92, "RPBE": 4.68, "PBEsol": 4.92}, "work_function_with_the_species_in_r²SCAN_eV": 4.23}, "lines": [{"line": "N 1s", "atom": "N1", "which_is": "N in NH2, bonded to 2 H, and to 2 W of the surface", "atoms_like_it_with_itself": 2, "bond_lengths_ang": {"H": [1.01, 1.02], "surface W": [2.17, 2.17]}, "height_over_the_clean_face's_outermost_heavy_atom_ang": 1.8, "binding_energy_eV": {"r²SCAN": 398.26, "RPBE": 398.31, "PBEsol": 398.39}, "shifts": [{"from": "free N2H4's N bonded to 2 H and N", "eV": {"r²SCAN": -2.79, "RPBE": -2.93, "PBEsol": -2.7}, "initial-state_part_in_r²SCAN_eV": 1.11, "final-state_part_in_r²SCAN_eV": -3.9}], "in_r²SCAN": {"bader_charge_without_and_with_the_hole_e": [-1.37, -1.35], "species'_gain_of_bader_electrons_with_the_hole": 0.53, "correction_for_the_hole's_images_already_included_eV": 0.0}}, {"line": "W 4f7/2", "atom": "W2", "which_is": "surface W bonded to 10 W, and to N of the species", "atoms_like_it_with_itself": 4, "bond_lengths_ang": {"W": "2.67 to 3.24", "species N": [2.17]}, "height_over_the_clean_face's_outermost_heavy_atom_ang": 0.1, "binding_energy_eV": {"r²SCAN": 31.2, "RPBE": 31.21, "PBEsol": 31.22}, "shifts": [{"from": "the substrate's own line", "eV": {"r²SCAN": -0.19, "RPBE": -0.18, "PBEsol": -0.17}, "initial-state_part_in_r²SCAN_eV": -0.05, "final-state_part_in_r²SCAN_eV": -0.14}], "in_r²SCAN": {"bader_charge_without_and_with_the_hole_e": [0.28, -0.29], "range_of_the_like_atoms'_initial-state_shifts_from_this_one_eV": [0.0, 0.09], "correction_for_the_hole's_images_already_included_eV": 0.0}}], "agreement_of_the_functionals": {"shifts_whose_sign_they_agree_on": 2, "shifts_whose_sign_they_disagree_on": 0, "their_mean_span": "0.13 eV, or 9% of the shifts' mean size"}, "clean_face's_top_atoms'_binding_energies_in_r²SCAN_eV": ["W bonded to 10 W, 0.0 Å deep: 31.16", "W bonded to 14 W, 2.2 Å deep: 31.40"], "structure": {"about": "In Å, with z along the outward normal. The atoms with lines are numbered, and the rest of the species and the slab's nearest atoms follow.", "cell_ang": [[10.951, 0.0, 0.0], [-3.65, 10.325, 0.0], [0.0, 0.0, 19.0]], "atoms": ["N1 0.00 0.00 0.00", "W2 -0.46 -2.69 -1.70", "N -1.80 -2.62 0.00", "H -0.05 0.81 0.60", "H 0.10 -0.83 0.58", "H -1.90 -1.79 0.58", "H -1.75 -3.43 0.60", "W -1.34 0.07 -1.70", "W 1.39 -0.03 -1.67", "W -3.19 -2.59 -1.67", "W -1.37 -3.89 -3.91", "W 0.45 -5.20 -1.77", "W 2.26 -2.61 -1.76", "W 0.47 -1.30 -3.90", "W 0.49 2.63 -1.79", "W -2.29 -5.25 -1.79", "W 1.38 -3.88 -3.93", "W -2.27 -1.32 -3.90"]}, "run_times": ["the ground state of a slab in VASP, in PBEsol and then RPBE and then r²SCAN (70 atoms): 5,255 s on 16 vCPUs (AMD EPYC).", "a core hole of a slab in VASP, in PBEsol and then RPBE and then r²SCAN, 2 runs (70 atoms): 3,204 to 8,704 s each on 16 vCPUs (AMD EPYC)."]}